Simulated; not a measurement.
{"formula": "UNi2Ge2", "space_group": "I4/mmm", "property": "relaxed structure and formation energy", "method": {"name": "r²SCAN", "program": "dft", "known_error": "On compounds of Pa to Cm in our tests, with or without rVV10, it missed over 50 measured formation enthalpies by 0.07 to 0.08 eV per atom and 147 volumes by 2.2% on average."}, "notes": ["A learned potential took the relaxation's first steps, and DFT finished it. No distortion of lower symmetry was looked for, except any that an order of spins or orbitals brings, so the crystal may be unstable against one.", "The values with spin–orbit coupling rest on a further run, with no atom moved and the spins started along c. All the others leave it out. With Pa to Cm we haven't tested the coupling's effect on the formation energy, which can differ much between functionals.", "The hull is built from a list of measured and predicted phases of these elements, in the same method. Most of those were relaxed by a learned potential and then loosely by DFT, which in a few left the potential's cell as it was.", "In our tests the cohesive energies of 22 transition metals missed by 0.4 eV per atom on average, and a compound carries its elements' errors in proportion.", "In our tests the cohesive energies of Th to Cm missed by up to 1 eV per atom.", "The states at the Fermi level are averaged over about 0.1 eV.", "A real form can lie above another if it is made at high pressure or temperature. DFT can also misrank two forms, as r²SCAN puts rutile above anatase, and hcp Co above bcc.", "A partly filled 5f shell has several states in r²SCAN, and a calculation can end in one that is up to 0.1 eV per atom above the lowest, with another gap and another ranking of the magnetic orders. In our tests, r²SCAN's volumes for metals with moments on uranium ran from 4% too small to 7% too large.", "The moments on uranium are the spins alone, without the orbital moment, which opposes the spin and is usually as large or larger. The real moments on uranium, and their order, may be quite different, and in many such metals they vanish.", "Uranium has no stable isotope, so this crystal is radioactive.", "DFT can miss strong correlation in the 5f bands of uranium, so the real states at the Fermi level may be quite different.", "r²SCAN can give a metal moments that are too large, or that the real one lacks, and can choose the wrong order."], "caution": "Some of these results are doubtful; see the notes after them.", "structure": {"cell": {"a": 4.13, "c": 9.462}, "sites": [["U", "2a", 0, 0, 0], ["Ni", "4d", 0, 0.5, 0.25], ["Ge", "4e", 0, 0, 0.3683]], "relaxed_in": "r²SCAN", "before_relaxation": {"source": "a measured one from the Crystallography Open Database", "space_group": "I4/mmm", "cell": {"a": 4.106, "c": 9.464}, "sites": [["U", "2a", 0, 0, 0], ["Ni", "4d", 0, 0.5, 0.25], ["Ge", "4e", 0, 0, 0.376]]}}, "values": {"formation_energy_eV_per_atom": -0.523, "energy_above_hull_meV_per_atom": 13, "cohesive_energy_eV_per_atom": 5.03, "band_gap_eV": 0.0, "states_at_fermi_level_per_eV_per_atom": 0.54, "unenhanced_sommerfeld_coefficient_mJ_per_K2_per_mol_of_atoms": 1.28, "density_g_per_cm3": 10.3, "volume_Å3_per_atom": 16.14, "magnetic_order": "antiferromagnetic", "kind_of_order_is_decided_in_this_method": false, "net_moment_μB_per_formula_unit": 0.0, "formation_energy_with_spin_orbit_eV_per_atom": -0.523, "band_gap_with_spin_orbit_eV": 0.0, "states_at_fermi_level_with_spin_orbit_per_eV_per_atom": 0.58, "dimensions_of_bonding": 3, "is_polar": false, "nearest_neighbours_Å": {"Ni–Ge": 2.35, "U–Ni": 3.14}, "neighbours": {"U": "8 Ni at 3.14 Å and 8 Ge at 3.18 Å [2 more Ge at 3.48 Å]", "Ni": "4 Ge at 2.35 Å, 4 Ni at 2.92 Å and 4 U at 3.14 Å", "Ge": "4 Ni at 2.35 Å, 1 Ge at 2.49 Å and 4 U at 3.18 Å [1 more U at 3.48 Å]"}, "lowest_mixture_of_other_formulas": [{"formula": "UNi5Ge3", "space_group": "Pnma", "share_of_atoms": 0.45, "formation_energy_eV_per_atom": -0.397, "structure_is_from": "the Materials Project"}, {"formula": "UNiGe2", "space_group": "Cmcm", "share_of_atoms": 0.4, "formation_energy_eV_per_atom": -0.513, "structure_is_by_analogy": true}, {"formula": "UNiGe", "space_group": "Pnma", "share_of_atoms": 0.15, "formation_energy_eV_per_atom": -0.52, "structure_is_from": "the Materials Project"}], "energy_above_that_mixture_meV_per_atom": -62}, "measured": ["Measured at an unlisted temperature: a = 4.106 Å and c = 9.464 Å (Kuznietz et al., Solid State Communications 90, 93, 1994; COD 1540359). The relaxed volume is 1.1% larger. In the measured cell, the relaxed fractional coordinates put every atom within 0.08 Å of its measured place. One Ge atom's nearest Ge in the measured crystal lies at 2.35 Å, and in the relaxed one those two lie 2.49 Å apart. Either the calculation or the measurement may be at fault, since published coordinates are often much less sure than the cell.", "The measured magnetic order of its U atoms is antiferromagnetic, with k = (0, 0, 1), at 10 K, by resonant x-ray scattering, on a single crystal (Wermeille et al., “Investigation of Magnetism in UNi₂Ge₂ by Using X-ray Resonant Exchange Scattering”).", "The measured Néel temperature of its U atoms is 77 K, by resonant x-ray scattering, on a single crystal (Wermeille et al., “Investigation of Magnetism in UNi₂Ge₂ by Using X-ray Resonant Exchange Scattering”).", "A real order can be non-collinear, or repeat over a longer distance than any of the few arrangements that are calculated.", "Measured: Sommerfeld coefficient 7.9 mJ/(K²·mol of atoms) (ThCr2Si2 type).", "Measured: band gap 0 eV (ThCr2Si2 type, a metal, no gap).", "Measured: volume 15.96 Å³/atom (diffraction)."], "notes_on_the_results": {"notes": ["The formation energy is relative to α-U, ferromagnetic fcc Ni and diamond Ge.", "The crystal lies 13 meV per atom above another structure of this formula, one built by analogy with a form of UCo₂Ge₂, in space group P4/nmm. That structure has a formation energy of −0.536 eV per atom and 16.0 Å³ per atom, and is listed with 10 atoms in its primitive cell. On its own mesh of k-points, that structure's gap is zero in r²SCAN.", "The relaxed crystal is itself among the listed phases, one from the Materials Project, and the Materials Project or the COD lists a sample in its space group.", "Its orders lie further apart than couplings of spins could put them, mostly by their fillings of the 5f orbitals, so the order is in doubt."]}, "run_times": {"relaxation_and_ground_state": ["r²SCAN single point, 14 runs: from 12 s (5 atoms, 400 k-points, light settings) to 87 s (10 atoms, 196 k-points, spin-polarised, light settings) on 4 vCPUs (AMD EPYC), summing to 7.9 min.", "r²SCAN single point, 3 runs (10 atoms, spin-polarised): from 17 s (576 k-points) to 25 s (288 k-points, light settings) on 16 vCPUs (AMD EPYC), summing to 62 s.", "r²SCAN relaxation (5 atoms, 512 k-points, spin-polarised, 8 steps): 3.2 min on 4 vCPUs (AMD EPYC).", "r²SCAN relaxation, 3 runs (spin-polarised): from 21 s (10 atoms, 256 k-points, 2 steps) to 86 s (10 atoms, 256 k-points, 6 steps) on 16 vCPUs (AMD EPYC), summing to 3.0 min.", "r²SCAN single point with band energies (10 atoms, 576 k-points, bands at 144 k-points, spin-polarised): 31 s on 16 vCPUs (AMD EPYC).", "r²SCAN single point with density of states (10 atoms, 147 k-points, 1,176-point k-mesh for the density of states, spin-polarised): 13 s on 16 vCPUs (AMD EPYC).", "r²SCAN+SOC single point with density of states (10 atoms, 147 k-points, 1,176-point k-mesh for the density of states): 2.2 min on 16 vCPUs (AMD EPYC).", "Together these used 2.6 vCPU-hours."]}}